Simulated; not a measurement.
{"formula": "MgHfNi2Bi2", "space_group": "I-42d", "property": "lattice thermal conductivity", "of": {"temperature_K": 600}, "method": {"name": "the phonons' Boltzmann equation with three-phonon, four-phonon and isotope scattering, and wave-like tunnelling between branches, on forces from r²SCAN", "program": "The DFT code, phono3py 4.13 and FourPhonon 1.3, with our own scripts for the force constants", "known_error": "In our test of r²SCAN near 300 K on 44 crystals that are bonded in three dimensions, it lay typically 13% above single crystals' measured values and 50% above polycrystals', and one in ten was off by a factor of 2."}, "notes": ["The crystal is taken as perfectly ordered, and any mixing of its elements on one kind of site, as in a solid solution, would usually lower the conductivity, and greatly if their masses differ widely.", "The conductivity is a mean over directions, for the perfect lattice as it is at 0 K, whether or not that survives to this temperature.", "The force constants were fitted to the forces in 118 randomly displaced supercells, without the long-range forces of Born charges, for which the crystal's gap in r²SCAN is too narrow.", "The strongest bonds set the cubic forces' share, which says little of a loosely held atom.", "The carriers' medians are weighted by the heat that each mode carries, and that of the free path needn't be the product of the other two. These medians follow whichever modes still carry the heat, so more scattering can raise them.", "Branches are counted from the lowest at each wavevector.", "The phonons' mesh has 810 wavevectors, and a listed mode's share of the heat is that of all its equivalent wavevectors together. The modes nearest Γ also stand for the longer waves that the mesh misses, so their shares, and those of the lowest frequencies, depend on the mesh.", "Tunnelling between branches is in the conductivity, and is left out of the shares of the heat and of the medians.", "Wavevectors q are in the reciprocal axes of the conventional cell.", "The vibrations are calculated without spin–orbit coupling, which can shift them with such heavy atoms.", "The remaining notes are on the crystal's structure and ground state.", "The ground state's two gaps alone don't show whether spin–orbit coupling has inverted the bands.", "Without spin–orbit coupling, the gap in r²SCAN of a compound of Pb, Bi or Po can be far wider than the real one, as it is in PbTe and Bi₂Te₃."], "structure": {"cell": {"a": 6.198, "c": 12.408}, "sites": [["Mg", "4a", 0, 0, 0], ["Hf", "4b", 0, 0, 0.5], ["Ni", "8d", 0.2671, 0.25, 0.125], ["Bi", "8c", 0, 0, 0.2448]], "relaxed_in": "r²SCAN", "starting_structure": "a calculated one from the Open Quantum Materials Database"}, "values": {"conductivity_W_per_m_K": 3.5, "conductivity_by_axis_W_per_m_K": {"a": 3.6, "b": 3.6, "c": 3.2}, "isotopically_pure_conductivity_W_per_m_K": 3.5, "conductivity_in_100_nm_grains_W_per_m_K": 2.5, "conductivity_by_axis_within_one_100_nm_grain_W_per_m_K": {"a": 2.6, "b": 2.6, "c": 2.2}, "frequency_below_which_heat_is_carried_in_100_nm_grains_cm-1": {"50%": 55, "90%": 103}, "percent_of_heat_by_the_lowest_three_branches_in_100_nm_grains": 72, "lattice_thermal_diffusivity_mm2_per_s": 1.7, "isochoric_heat_capacity_MJ_per_m3_K": 2.06, "heat_carriers": {"median_free_path_nm": 32, "median_speed_km_per_s": 2.1, "median_lifetime_ps": 12, "percent_of_heat_capacity_that_carries_half_the_heat": 1.1}, "frequency_below_which_heat_is_carried_cm-1": {"50%": 49, "90%": 94}, "percent_of_heat_by_frequency_cm-1": {"0 to 20": 7, "20 to 40": 32, "40 to 60": 28, "60 to 80": 17, "80 to 100": 8, "100 to 120": 3, "over 120": 4}, "percent_of_heat_by_branch": {"1": 23, "2": 24, "3": 33, "4": 3, "5": 2, "6": 1, "7 to 36": 15}, "modes_that_carry_the_most_heat": [{"branch": 3, "at": "q = (1/9, 0, 1/5)", "equivalent_wavevectors": 8, "frequency_cm-1": 33, "speed_km_per_s": 3.9, "lifetime_ps": 42, "percent_of_heat": 5.3}, {"branch": 3, "at": "q = (1/9, 0, 0)", "equivalent_wavevectors": 4, "frequency_cm-1": 25, "speed_km_per_s": 4.1, "lifetime_ps": 60, "percent_of_heat": 5.1}, {"branch": 3, "at": "q = (1/9, 1/9, 1/5)", "equivalent_wavevectors": 8, "frequency_cm-1": 40, "speed_km_per_s": 3.9, "lifetime_ps": 27, "percent_of_heat": 3.0}, {"branch": 3, "at": "q = (0, 0, 1/5)", "equivalent_wavevectors": 2, "frequency_cm-1": 22, "speed_km_per_s": 4.1, "lifetime_ps": 71, "percent_of_heat": 2.6}, {"branch": 3, "at": "q = (1/9, 1/9, 0)", "equivalent_wavevectors": 4, "frequency_cm-1": 34, "speed_km_per_s": 3.9, "lifetime_ps": 30, "percent_of_heat": 1.9}, {"branch": 3, "at": "q = (2/9, 1/9, 1/5)", "equivalent_wavevectors": 16, "frequency_cm-1": 57, "speed_km_per_s": 3.6, "lifetime_ps": 12, "percent_of_heat": 1.9}, {"branch": 2, "at": "q = (1/9, 0, 1/5)", "equivalent_wavevectors": 8, "frequency_cm-1": 20, "speed_km_per_s": 2.4, "lifetime_ps": 30, "percent_of_heat": 1.4}, {"branch": 3, "at": "q = (1/9, 0, 2/5)", "equivalent_wavevectors": 8, "frequency_cm-1": 49, "speed_km_per_s": 3.7, "lifetime_ps": 16, "percent_of_heat": 1.4}], "heat_capacity_weighted_anharmonic_linewidth_percent_of_frequency": 2.0, "cubic_forces_at_classical_thermal_displacements_percent_of_harmonic": 21, "four_phonon_percent_of_heat_carrying_phonons_scattering": 10, "tunnelling_percent_of_conductivity": 5}, "ground_state": {"method": "r²SCAN", "program": "dft", "energy_above_hull_meV_per_atom": 0, "magnetic_order": "none"}, "notes_on_the_results": {"notes": ["The conductivity would be 11% higher without four-phonon scattering, and 1% lower in the relaxation-time approximation.", "Our own correction for the longest sound waves, which phono3py's mesh samples poorly, gives 10% of the conductivity.", "The grains' walls are taken to scatter every phonon. The conductivity in grains includes 0.19 W/(m K) of tunnelling, which was calculated again with the walls' scattering added to the modes' widths. The values by axis within one grain include tunnelling.", "Tunnelling isn't calculated again for the mean values without four-phonon scattering and with one isotope of each element, but is held at 0.19 W/(m K).", "By the fitted force constants, the lowest optical mode at Γ is 75 cm⁻¹, moving the atoms mostly perpendicular to c, with 87% of its kinetic energy on Bi; and the lowest mode of the waves that double the cell, at the zone-boundary point q = (0, 0, 1), is 52 cm⁻¹, moving the atoms mostly perpendicular to c, with 65% of its kinetic energy on Bi, 19% on Hf and 13% on Ni. A mode can be low because its atoms are heavy, so these shares needn't show which atom is held most loosely.", "A separate calculation of its harmonic spectrum, by frozen waves, found no imaginary mode at its own wavevectors."]}, "run_times": {"this_property": ["Drawing of randomly displaced supercells: 1 s on 4 vCPUs (AMD EPYC).", "r²SCAN single point, 122 runs: from 28 s (36 atoms, 32 k-points) to 3.0 min (60 atoms, 60 k-points) on 16 vCPUs, summing to 2.0 h.", "phono3py and FourPhonon, phonon Boltzmann transport with three-phonon scattering and randomly sampled four-phonon processes, after a fit of force constants to given forces (12 atoms, 810 three-phonon q-points): 3.8 min on 16 vCPUs (AMD EPYC).", "Together these used 33 vCPU-hours."]}}